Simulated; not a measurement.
{"formula": "HoRuB4", "space_group": "Pbam", "property": "electric field gradients and quadrupole couplings", "method": {"name": "r²SCAN", "program": "our DFT code", "known_error": "In our tests on 74 crystals, 83 quadrupole couplings of various elements lay typically 10% from the measured ones, and within 25% four times in five, though small ones can be far off."}, "notes": ["The gradients are for atoms at rest. Vzz is the tensor's principal value of largest size. A coupling is the size of eQVzz/h, for the isotope's tabulated quadrupole moment Q (Stone, IAEA, INDC(NDS)-0833, 2021). A site's number counts its element's sites in the structure's order.", "In our tests on five metals of lanthanides with 4f in the core, each relaxed in both codes, our DFT code's and VASP's gradients at atoms other than the lanthanide and Pt differed by up to a quarter, and small ones and their asymmetries by more.", "Any hyperfine field from the 4f moments of Ho is left out.", "The remaining notes are on the crystal's structure and ground state.", "Ho is calculated as trivalent, with its 4f electrons held in the core, so their moment and levels are left out. Its PAW file is pslibrary's, regenerated with an added f projector that was set by agreement with VASP."], "caution": "Some of these results are doubtful; see the notes after them.", "structure": {"cell": {"a": 5.928, "b": 11.466, "c": 3.54}, "sites": [["Ho", "4g", 0.1285, 0.15, 0], ["Ru", "4g", 0.1403, 0.4073, 0], ["B", "4h", 0.0242, 0.6917, 0.5], ["B", "4h", 0.1122, 0.5468, 0.5], ["B", "4h", 0.1362, 0.9699, 0.5], ["B", "4h", 0.2111, 0.8145, 0.5]], "relaxed_in": "r²SCAN", "starting_structure": "a calculated one from the Materials Project"}, "values": {"sites": {"Ho": {"Vzz_1e21_V_per_m2": null}, "Ru": {"Vzz_1e21_V_per_m2": 5.22, "asymmetry": 0.47, "isotope": "101Ru", "quadrupole_coupling_size_MHz": 58.0, "highest_NQR_line_MHz": 16.7}, "B1": {"Vzz_1e21_V_per_m2": -0.76, "asymmetry": 0.44, "Vzz_axis": "at 30° to its shortest bond (to B)", "isotope": "11B", "quadrupole_coupling_size_MHz": 0.745, "highest_NQR_line_MHz": 0.385}, "B2": {"Vzz_1e21_V_per_m2": 0.96, "asymmetry": 0.44, "Vzz_axis": "along c", "isotope": "11B", "quadrupole_coupling_size_MHz": 0.944, "highest_NQR_line_MHz": 0.486}, "B3": {"Vzz_1e21_V_per_m2": -0.8, "asymmetry": 0.61, "Vzz_axis": "along a", "isotope": "11B", "quadrupole_coupling_size_MHz": 0.79, "highest_NQR_line_MHz": 0.418}, "B4": {"Vzz_1e21_V_per_m2": -0.61, "asymmetry": 0.61, "Vzz_axis": "towards a neighbouring B", "isotope": "11B", "quadrupole_coupling_size_MHz": 0.601, "highest_NQR_line_MHz": 0.319}}}, "ground_state": {"method": "r²SCAN", "program": "our DFT code", "energy_above_hull_meV_per_atom": 0, "magnetic_order_without_4f_moments": "none"}, "notes_on_the_results": {"notes": ["In 10²¹ V/m², Vzz comes out as +6.32 (asymmetry 0.59) at Ho. That isn't given as a value, since the 4f electrons are frozen as a round shell, which leaves out their own gradient.", "By Löwdin's projections, B1's p orbital along the axis of Vzz holds 0.89 electrons, and the two across it 0.83 each on average; B2's p orbital along the axis of Vzz holds 0.84 electrons, and the two across it 0.87 each on average; B3's p orbital along the axis of Vzz holds 0.89 electrons, and the two across it 0.84 each on average. These counts move charge from anions to cations, so they compare only between sites with like neighbours, and to about 0.03 electron. In our tests an imbalance of under 0.2 electron followed the gradient poorly.", "At Ru, a coarser mesh of k-points may change the gradient by up to a quarter, or by 0.04 × 10²¹ V/m² where it is small."]}, "run_times": {"this_property": ["Our DFT code, r²SCAN single point with electric field gradients, 2 runs (24 atoms): 11 s (360 k-points) and 18 s (810 k-points) on 16 vCPUs (AMD EPYC).", "Our DFT code, r²SCAN single point (24 atoms, 360 k-points): 15 s on 16 vCPUs (AMD EPYC).", "Together these used 12 vCPU-minutes."]}}